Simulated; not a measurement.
{"material": "amorphous SiO₂/largely crystalline HfO₂ with an oxide layer of 50% Gd and 50% Y", "family": "dipole layers between amorphous silica and largely crystalline hafnia", "design": {"dopant": "Y", "codopant": "Gd", "share": 50}, "added_cations_1e14_per_cm2": {"Gd": 3.63, "Y": 3.63}, "method": "Learned potentials made this structure. NEP89 quenched the two films, and PET-MAD relaxed them, and then, with every mass set to 25 u, melted the middle of the stack at 5000 K, held it at 3200 K for 4.5 ps, cooled it to 1400 K in 9 ps and then to 100 K, and relaxed it. r²SCAN in VASP at 420 eV (PAW, Γ point, dipole correction) then relaxed it for up to 12 steps, towards 0.12 eV/Å. Atoms tagged 0 stayed where the potentials put them, and those tagged 2 moved as one body. A threshold shift is the vacuum step of a blank, which is the same stack with a layer of HfO₂, less this stack's. The learned potential is poor for open 4f shells, so it melted Y in place of Gd, and only the DFT relaxation tells the two apart. There Gd is trivalent, with its 4f electrons held in the core, so their levels are left out of the gap. Our DFT code has no PAW file of Eu, Gd or Yb with 4f in the core, so VASP calculated these cells. The undoped ones are our DFT code's.", "check_against_measurements": "This method missed its check: for six elements, differences between mean shifts were 0.32 V off, where 0.25 was allowed and predicting no change gives 0.44. That supports a large change's direction, and not its size. The other quantities are unchecked. Measured with Gd alone, in other stacks: about −0.35 V from a cap of unknown dose, though +0.11 V without the gate's silicon overlayer (Caraveo-Frescas et al., Applied Physics Letters, 2012). Measured with Y alone, in other stacks: −0.14 V for 0.1 nm of its oxide, and −0.22 V for 0.7 nm (Zheng et al., IEEE Transactions on Electron Devices, 2022).", "limits": "There is no silicon channel, gate metal or fixed charge, and the layer was put at the interface by hand. The potentials have no explicit long-range electrostatics. PET-MAD's energies favour large dipoles more than r²SCAN's do, so it probably exaggerates differences between layers. The slab's free faces can set its gap. The melt's height is fixed by an assumed volume for each oxide, which the added thickness mostly repeats.", "note": "This is one small glass. Its step scatters from glass to glass by 0.6 to 1.2 V, depending on the layer, so only the mean of many is a prediction. A state's shares are of its weight inside VASP's PAW spheres, and another division would give other shares.", "zero_of_the_shifts": "The blank only adds HfO₂ to HfO₂, which should shift nothing, yet its vacuum step lies 0.26 ± 0.05 V from that of the stack with no layer, for an unknown cause. So the zero of these shifts is unsure by about that much, and those from the blank were mostly more negative than the measured ones.", "threshold_shift_of_all_cells_V": {"mean": -0.5, "standard_error": 0.072, "cells": 128, "mean_from_the_stack_with_no_layer": -0.236}, "r2SCAN": {"vacuum_step_hafnia_less_silica_eV": 1.378, "slab_gap_eV": 2.86, "highest_filled_state_shares": {"O": 0.94, "Si": 0.0, "Hf": 0.06, "Gd": 0.0, "Y": 0.0}, "lowest_empty_state_shares": {"O": 0.53, "Si": 0.3, "Hf": 0.04, "Gd": 0.07, "Y": 0.06}, "threshold_shift_V": -2.262, "largest_force_left_eV_per_angstrom": 0.211, "dopants": {"Gd": {"effective_coordination_number": 5.21, "oxygen_bond_angstrom": 2.29, "share_of_its_oxygens_on_Si": 0.18, "share_of_its_oxygens_on_Hf": 0.82}, "Y": {"effective_coordination_number": 4.57, "oxygen_bond_angstrom": 2.22, "share_of_its_oxygens_on_Si": 0.32, "share_of_its_oxygens_on_Hf": 0.68}}, "Si_O_Si_bridges": 43, "oxygens_on_one_Si": 9, "O_O_bonds": 0}, "structure_from_the_learned_potentials": {"cell_angstrom": [10.5, 10.5, 29.0], "elements": "O Si O O O O Si O O O Si O O Si O O Si Si Si O O Si O O O Si Si O Si O O O Si O O Si Si O O Si O Si O Si O O O O Si Si O O Si O O Si O O Si O O O O O O O Si O O O Si O O O Hf O O O O O Hf O O Hf O O Hf O O O Hf O O O Hf O O O Hf O Hf O O O O O O O O O O O Hf O O Hf Hf Hf O O Hf O O Hf Hf Hf Hf Hf Hf Hf O O O Hf Hf Hf O O O O O O Hf O Gd O Gd O O O O O Y O O Y O O O Gd Gd Y Y O", "tags": "01001000101100110111010010110011010010011000100000010010000101110110111111221222111211221221211221211122211212222211212222212122211111112111121211111111111111111111", "positions_angstrom": [[7.891, 5.193, 6.332], [9.172, 1.306, 10.701], [6.822, 0.282, 8.061], [1.609, 0.13, 8.012], [2.2, 1.36, 10.127], [0.536, 1.276, 5.89], [8.693, 3.921, 6.996], [8.406, 7.182, 8.033], [2.518, 8.881, 14.318], [0.491, 7.145, 7.925], [9.229, 4.723, 10.077], [7.797, 1.801, 9.894], [2.058, 3.404, 5.382], [9.74, 7.282, 8.972], [9.334, 6.322, 10.15], [7.07, 8.916, 9.97], [4.563, 2.6, 8.27], [1.248, 8.266, 10.672], [1.33, 5.27, 11.335], [5.193, 4.631, 11.74], [5.439, 8.671, 7.765], [2.578, 9.839, 13.009], [3.94, 5.146, 5.243], [1.858, 6.798, 5.652], [1.03, 6.893, 11.54], [4.308, 0.776, 5.942], [4.314, 5.878, 11.399], [1.619, 9.399, 11.754], [6.03, 9.64, 8.915], [7.02, 7.79, 5.859], [6.577, 10.474, 11.995], [4.59, 1.548, 11.667], [7.302, 1.797, 8.328], [10.397, 8.539, 9.819], [4.41, 7.724, 5.497], [0.564, 7.515, 6.329], [7.714, 9.383, 11.411], [9.622, 7.086, 5.701], [4.414, 2.258, 5.193], [3.265, 2.265, 10.93], [9.022, 10.253, 11.079], [1.221, 1.483, 8.814], [6.127, 2.892, 8.368], [3.434, 6.524, 5.979], [3.57, 2.519, 15.27], [3.928, 3.719, 7.316], [5.436, 10.142, 5.584], [4.317, 1.161, 7.533], [8.194, 6.815, 6.452], [3.628, 3.622, 5.727], [8.135, 2.38, 7.044], [0.326, 4.381, 10.424], [0.884, 2.815, 6.311], [3.536, 6.479, 7.589], [10.254, 1.524, 9.504], [1.424, 10.497, 6.39], [8.848, 4.271, 8.556], [2.868, 0.084, 5.654], [5.616, 8.594, 6.148], [8.138, 4.342, 11.128], [0.703, 9.109, 6.071], [3.819, 6.749, 12.64], [2.634, 3.178, 12.029], [4.874, 10.187, 9.919], [10.112, 3.799, 6.222], [4.023, 2.994, 9.712], [3.384, 6.723, 9.187], [1.507, 2.741, 7.827], [4.78, 6.7, 10.021], [7.954, 8.301, 12.552], [5.037, 10.498, 11.505], [2.475, 7.982, 9.611], [10.269, 6.974, 14.909], [5.831, 3.901, 16.549], [10.037, 0.548, 22.278], [8.29, 9.931, 21.991], [10.102, 0.738, 20.03], [6.538, 9.609, 23.802], [8.288, 7.208, 21.799], [8.285, 1.958, 21.791], [2.113, 3.163, 14.042], [4.972, 5.999, 18.061], [4.606, 8.958, 18.599], [4.787, 8.462, 23.38], [0.69, 2.136, 14.922], [8.062, 0.03, 18.16], [1.286, 8.464, 23.383], [1.286, 4.685, 21.993], [3.114, 6.382, 20.115], [4.786, 9.932, 21.988], [8.286, 3.209, 23.377], [6.362, 0.716, 20.16], [8.288, 4.683, 21.991], [7.758, 3.094, 18.924], [6.254, 4.374, 18.592], [3.038, 1.916, 23.747], [3.042, 7.168, 23.756], [1.298, 4.896, 12.896], [6.537, 5.797, 22.282], [9.917, 7.275, 18.07], [8.669, 8.068, 14.469], [7.863, 8.778, 16.216], [4.785, 4.684, 21.992], [6.534, 7.169, 23.75], [6.536, 1.917, 23.745], [1.629, 5.643, 17.929], [9.116, 2.1, 12.082], [4.783, 7.209, 21.796], [0.452, 0.17, 17.184], [4.785, 1.958, 21.791], [10.033, 1.915, 23.75], [1.286, 9.933, 21.99], [3.036, 0.548, 22.276], [1.284, 7.211, 21.801], [9.629, 9.788, 14.573], [9.113, 10.389, 16.434], [8.288, 8.461, 23.382], [4.524, 1.402, 19.308], [3.036, 9.61, 23.803], [1.283, 1.96, 21.793], [4.785, 3.209, 23.377], [10.038, 9.608, 23.806], [10.034, 7.166, 23.759], [1.221, 6.86, 19.517], [10.036, 5.799, 22.285], [8.368, 6.757, 19.195], [1.285, 3.211, 23.379], [6.539, 0.546, 22.275], [3.036, 5.799, 22.284], [6.24, 9.532, 17.581], [10.006, 5.951, 20.197], [2.835, 1.057, 17.862], [4.583, 3.333, 18.961], [7.205, 4.91, 15.475], [4.924, 7.267, 19.589], [8.184, 1.375, 19.671], [6.536, 4.357, 23.805], [6.574, 5.765, 20.086], [3.743, 6.55, 15.456], [7.996, 1.358, 15.682], [6.944, 8.127, 19.0], [10.036, 4.356, 23.807], [1.36, 0.159, 19.113], [3.035, 4.357, 23.807], [5.726, 1.781, 15.657], [5.339, 9.759, 15.673], [1.917, 6.642, 14.154], [2.42, 0.837, 13.496], [6.888, 3.337, 14.047], [1.485, 8.761, 19.157], [1.771, 4.723, 15.356], [6.921, 6.712, 14.678], [3.436, 4.91, 16.898], [9.068, 4.338, 15.341], [2.804, 5.478, 10.423], [2.168, 0.591, 15.856], [4.159, 9.559, 12.474], [2.989, 0.544, 20.242], [7.876, 5.53, 17.538], [10.326, 5.627, 16.677], [4.938, 7.952, 14.466], [6.65, 3.126, 11.845], [9.144, 2.452, 14.24], [5.625, 0.999, 17.644]]}, "structure_after_r2SCAN": {"cell_angstrom": [10.5, 10.5, 29.0], "elements": "O Si O O O O Si O O O Si O O Si O O Si Si Si O O Si O O O Si Si O Si O O O Si O O Si Si O O Si O Si O Si O O O O Si Si O O Si O O Si O O Si O O O O O O O Si O O O Si O O O Hf O O O O O Hf O O Hf O O Hf O O O Hf O O O Hf O O O Hf O Hf O O O O O O O O O O O Hf O O Hf Hf Hf O O Hf O O Hf Hf Hf Hf Hf Hf Hf O O O Hf Hf Hf O O O O O O Hf O Gd O Gd O O O O O Y O O Y O O O Gd Gd Y Y O", "tags": "01001000101100110111010010110011010010011000100000010010000101110110111111221222111211221221211221211122211212222211212222212122211111112111121211111111111111111111", "positions_angstrom": [[7.891, 5.193, 6.332], [9.191, 1.243, 10.66], [6.822, 0.282, 8.061], [1.609, 0.13, 8.012], [2.147, 1.395, 10.156], [0.536, 1.276, 5.89], [8.693, 3.921, 6.996], [8.406, 7.182, 8.033], [2.358, 8.845, 14.229], [0.491, 7.145, 7.925], [9.254, 4.71, 10.075], [7.802, 1.78, 9.884], [2.058, 3.404, 5.382], [9.74, 7.282, 8.972], [9.342, 6.314, 10.144], [7.064, 8.882, 9.912], [4.563, 2.6, 8.27], [1.244, 8.268, 10.604], [1.349, 5.243, 11.248], [5.235, 4.625, 11.611], [5.439, 8.671, 7.765], [2.522, 9.798, 12.937], [3.94, 5.146, 5.243], [1.858, 6.798, 5.652], [1.056, 6.872, 11.431], [4.308, 0.776, 5.942], [4.33, 5.863, 11.343], [1.575, 9.415, 11.66], [6.03, 9.64, 8.915], [7.02, 7.79, 5.859], [6.544, 10.408, 11.965], [4.567, 1.497, 11.677], [7.302, 1.797, 8.328], [10.374, 8.559, 9.779], [4.41, 7.724, 5.497], [0.564, 7.515, 6.329], [7.674, 9.314, 11.373], [9.622, 7.086, 5.701], [4.414, 2.258, 5.193], [3.26, 2.251, 10.956], [8.974, 10.202, 11.06], [1.221, 1.483, 8.814], [6.127, 2.892, 8.368], [3.434, 6.524, 5.979], [3.357, 2.492, 15.23], [3.928, 3.719, 7.316], [5.436, 10.142, 5.584], [4.317, 1.161, 7.533], [8.194, 6.815, 6.452], [3.628, 3.622, 5.727], [8.135, 2.38, 7.044], [0.37, 4.374, 10.284], [0.884, 2.815, 6.311], [3.536, 6.479, 7.589], [10.218, 1.436, 9.407], [1.424, 10.497, 6.39], [8.848, 4.271, 8.556], [2.868, 0.084, 5.654], [5.616, 8.594, 6.148], [8.194, 4.299, 11.14], [0.703, 9.109, 6.071], [3.755, 6.68, 12.572], [2.701, 3.257, 12.008], [4.863, 10.186, 9.895], [10.112, 3.799, 6.222], [4.028, 2.934, 9.715], [3.39, 6.743, 9.176], [1.507, 2.741, 7.827], [4.787, 6.747, 10.001], [7.834, 8.14, 12.411], [4.997, 10.444, 11.496], [2.474, 8.009, 9.543], [10.035, 6.758, 14.823], [5.686, 3.642, 16.335], [9.814, 0.192, 21.967], [8.066, 9.576, 21.68], [9.852, 0.406, 19.771], [6.314, 9.254, 23.492], [8.065, 6.853, 21.488], [8.062, 1.603, 21.481], [1.951, 3.082, 13.968], [4.808, 5.731, 17.797], [4.339, 8.622, 18.256], [4.563, 8.107, 23.069], [0.564, 1.962, 14.781], [7.834, -0.277, 17.966], [1.063, 8.109, 23.073], [1.062, 4.33, 21.683], [2.897, 6.099, 19.824], [4.563, 9.577, 21.678], [8.063, 2.854, 23.067], [6.139, 0.416, 19.875], [8.064, 4.328, 21.68], [7.547, 2.813, 18.667], [6.076, 4.123, 18.34], [2.814, 1.562, 23.436], [2.818, 6.813, 23.445], [1.18, 4.844, 12.783], [6.313, 5.442, 21.972], [9.629, 7.147, 17.932], [8.455, 7.812, 14.329], [7.569, 8.506, 16.004], [4.561, 4.329, 21.681], [6.31, 6.814, 23.44], [6.312, 1.562, 23.434], [1.403, 5.418, 17.758], [9.252, 2.063, 12.006], [4.56, 6.854, 21.485], [0.246, -0.063, 16.991], [4.561, 1.603, 21.48], [9.81, 1.56, 23.439], [1.063, 9.578, 21.68], [2.813, 0.192, 21.966], [1.06, 6.856, 21.49], [9.419, 9.523, 14.424], [8.908, 10.058, 16.306], [8.065, 8.106, 23.071], [4.303, 1.23, 19.141], [2.812, 9.255, 23.493], [1.06, 1.605, 21.483], [4.562, 2.854, 23.066], [9.815, 9.253, 23.496], [9.811, 6.811, 23.449], [1.008, 6.649, 19.31], [9.813, 5.444, 21.974], [8.13, 6.558, 19.084], [1.062, 2.856, 23.069], [6.315, 0.191, 21.965], [2.812, 5.444, 21.973], [5.992, 9.322, 17.428], [9.799, 5.623, 19.896], [2.567, 0.976, 17.715], [4.367, 3.147, 18.708], [7.055, 4.661, 15.324], [4.692, 6.99, 19.314], [7.958, 1.102, 19.423], [6.312, 4.002, 23.494], [6.365, 5.486, 19.826], [3.52, 6.36, 15.366], [7.83, 1.054, 15.574], [6.677, 7.888, 18.827], [9.812, 4.001, 23.496], [1.152, -0.08, 18.922], [2.811, 4.002, 23.496], [5.536, 1.516, 15.459], [5.148, 9.65, 15.486], [1.696, 6.567, 14.136], [2.403, 0.822, 13.349], [6.782, 3.074, 13.878], [1.308, 8.525, 18.872], [1.52, 4.57, 15.244], [6.77, 6.422, 14.458], [3.211, 4.605, 16.794], [8.895, 4.056, 15.191], [2.828, 5.471, 10.327], [1.979, 0.46, 15.742], [4.096, 9.482, 12.406], [2.838, 0.178, 19.96], [7.666, 5.304, 17.324], [10.056, 5.378, 16.605], [4.823, 7.717, 14.429], [6.632, 3.084, 11.74], [9.004, 2.167, 14.18], [5.37, 0.776, 17.482]]}, "run_times": ["melt and quench of 2 cells with the learned potential PET-MAD, 64 runs (164 atoms): 1,919 to 4,267 s each on 4 vCPUs (AMD EPYC, Intel Xeon).", "r²SCAN relaxation in VASP, 128 runs (164 atoms): 941 to 3,904 s each on 16 vCPUs (AMD EPYC, Intel Xeon).", "HSE06 single point in VASP, 4 runs (164 atoms): 1,253 to 2,311 s each on 16 vCPUs (AMD EPYC, Intel Xeon)."]}